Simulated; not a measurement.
{"defect": "a vacancy of W", "place": "in the electrode's outer plane at interface 1", "stack": "amorphous Al₂O₃ between W(110) electrodes with 6.2 more O per nm²", "series": ["The electrode's outermost W site at interface 1, in a stack of amorphous Al₂O₃ between W(110) electrodes with 6.2 more O per nm², by what takes it", "A vacancy of W, in a stack of amorphous Al₂O₃ between W(110) electrodes with 6.2 more O per nm², by its depth"], "model": "The clean cell has 259 atoms and an area of 114 Å², with sides of 10.4 and 11.0 Å. It repeats the electrode and the oxide with no vacuum, so it's a shorted capacitor with two interfaces, whose outer planes of metal are 19.1 Å apart. The electrode is 5 atomic planes of bcc W(110). It has r²SCAN's lattice. The oxide has 7 O atoms beyond its formula for each interface. So thin a glass lies partly in layers along the electrodes. The learned potential PET-MAD melted the oxide and cooled it over 19 ps to its bulk's density, with springs that kept the electrode whole and the layers from mixing. r²SCAN took the lowest of 3 such stacks, tried 14 local disturbances on it (none of the last round lowered it by over 0.06 eV), and relaxed its atoms and period. It is one model, and a real interface has many structures. A barrier comes from a straight line through the oxide's inner potentials, extended towards the metal, though in a glass they can bend. ", "method": "Plane-wave PAW DFT, with waves that fade out about a cutoff of 510 eV and end at 561, a shifted 2×2×1 k-mesh and 0.2 eV of Gaussian smearing, extrapolated to none. The meta-GGA r²SCAN relaxed all the atoms. The screened hybrid HSE06, the meta-GGA LAK and the GGA PBEsol are single points on its structures. Each functional's last run had a search for lower electronic states, and a free spin unless a note says otherwise. A hybrid gives the oxide the widest gap of these, and is the least suited to the metal. The learned potential PET-MAD relaxed 17 starts at this site. r²SCAN relaxed 3 of the resulting forms. Before r²SCAN's lowest form was chosen, another learned potential relaxed 64 distortions of the best so far, and r²SCAN relaxed 3 of the new forms that it gave. The lattice is the clean stack's. Every formation energy includes r²SCAN's step to a 4×4×1 mesh, which is +0.12 eV. The oxide's band edges are its bulk's in the same functional, lined up by the potential at its inner atoms. A glass's lie in the tails of its bands. The cell is neutral, so any charge on the defect comes from the electrodes, whose Fermi level sets it. Every value is for this cell's 8.8 × 10¹³ defects per cm², with no correction to a lone defect. Inside the oxide that density favours smaller charges, lowers a positive defect's levels and raises a negative one's. No value has vibrations or temperature.", "known_errors": "Against 10 measured barriers for electrons, in stacks with stoichiometric interfaces, HSE06 was 1.34 eV off on average (42% of their size), mostly too low. That failed our check, as it did no better between like cases than predicting no change. Against 8 measured barriers for electrons, in stacks with oxidised interfaces, HSE06 was 0.80 eV off on average (25% of their size), mostly too low. That failed our check, as it did no better between like cases than predicting no change. A defect's shift of the barrier had the measured sign in 9 of 9 cases in HSE06, as a median over sites, though 7 of those medians were under 0.1 eV. No formation energy or size of a shift was checked. Where this model's barriers differ from a real gate's, a defect inside the oxide can take another charge there, and its energy differs by about its charge times that. In r²SCAN, doubling the cell's area (at one k-point) lowered the formation energies of charged defects inside the oxide by 0.07 to 0.21 eV in HfO₂ (four cases, averaging 3.5% of their mean size) and by 0.4 to 0.5 eV in SiO₂ (three, 23%). It moved two in amorphous Al₂O₃ by −0.1 and +0.7 eV, the second of which had rebuilt the small cell's glass, and two at an interface by up to 0.06 eV. A harder search, from other random starts, agreed within 0.02 eV in 22 of 23 sampled cases, and lowered one O vacancy in a glass by 1.4 eV (23%). Both used only PET-MAD. Further starts from another learned potential lowered 5 of 50 cases by over 0.1 eV, by a median of 0.4 eV (19%) and up to 4.8, and the method says whether this case had those. No search annealed, so a lower form can still be missed, above all in a glass.", "notes": ["In r²SCAN the bonding also changed over 5 Å from the defect (Al126–O228), which is particular to this model, and the bands' shifts include that dipole. Atoms there moved by up to 0.7 Å, so in another cell the energy could differ by half an eV or more.", "In HSE06, LAK and r²SCAN the program warned that some Bader basins are unstable, as they can be in a metal, so those atoms' charges are less sure.", "So the bands' shifts may include about that much of the stack's own rearrangement."], "conventions": "A formation energy exchanges atoms with bcc W. A solid element has its r²SCAN structure and no spin, and a hybrid's energy for a metal is a doubtful zero. Edges and peaks count from the Fermi level, and the near atoms' places from the defect, with z rising through the oxide from interface 1 to 2. The barrier runs from the Fermi level to the oxide's conduction edge. The bands' shift fades towards a far electrode because the two are shorted. The barrier's shift follows that of the bands back to the nearer interface, and a positive one raises the electrode's effective work function.", "the_site_in_the_clean_stack_in_r²SCAN": [{"atom": "W80", "bonds_angstrom": ["O 2.11", "O 2.14", "W 2.62", "W 2.65", "W 2.70", "W 2.76", "W 3.09", "W 3.26"], "bader_charge": 0.52}], "formation_energy_eV": {"HSE06": 1.24, "LAK": 0.79, "r²SCAN": 1.16, "PBEsol": 1.37}, "electron_barrier_of_the_clean_interface_eV": {"HSE06": 1.41, "LAK": 1.11, "r²SCAN": 1.11, "PBEsol": 0.68}, "agreement_of_the_functionals": {"formation_energy": "the same sign in all, with a spread of 0.58 eV, or 51% of its mean size", "shift_of_the_barrier": "the same sign in all, with a spread of 0.04 eV, or 11% of its mean size"}, "relaxed_structure": {"r²SCAN": {"bonds_angstrom": {"O101": {"W78": 1.97, "W67": 2.03}, "O247": {"Al165": 1.77, "W65": 2.04, "W71": 2.08}, "W79": {"O244": 2.16, "W59": 2.55, "W62": 2.57, "W72": 2.66, "W78": 2.74, "W64": 2.96, "W55": 3.06, "W76": 3.09, "W74": 3.18}, "W76": {"O248": 2.03, "W50": 2.62, "W72": 2.62, "W59": 2.7, "W65": 2.88, "W79": 3.09, "W60": 3.09, "W49": 3.15}, "W49": {"W54": 2.69, "W50": 2.72, "W59": 2.73, "W51": 2.74, "W33": 2.75, "W48": 2.77, "W65": 2.82, "W71": 3.05, "W76": 3.15, "W52": 3.17, "W64": 3.18, "W39": 3.18, "W44": 3.22}, "W64": {"W54": 2.7, "W59": 2.71, "W46": 2.72, "W63": 2.73, "W78": 2.74, "W48": 2.76, "W62": 2.79, "W79": 2.96, "W35": 3.15, "W67": 3.15, "W49": 3.18, "W61": 3.18, "W47": 3.21}}, "distances_across_the_vacancy_angstrom": {"W79–W59": {"now": 2.55, "clean": 2.61}, "W49–W54": {"now": 2.69, "clean": 2.72}, "W76–W59": {"now": 2.7, "clean": 2.72}, "W64–W54": {"now": 2.7, "clean": 2.74}, "W49–W59": {"now": 2.73, "clean": 2.74}, "W64–W59": {"now": 2.71, "clean": 2.74}}, "new_bonds_between_host_atoms_angstrom": {"W66–O248": 2.62, "Al126–O228": 1.99}, "broken_bonds_angstrom": {"W77–O86": 3.33, "Al165–O228": 3.17}, "largest_move_of_a_host_atom_angstrom": {"within 5 Å": 0.79, "beyond": 0.71}, "near_atoms_angstrom": {"O247": [-0.8, -1.74, 1.42], "O101": [2.06, 0.59, 1.43], "W79": [-0.13, 2.58, -0.2], "W49": [-1.08, -1.11, -2.17], "W76": [-2.58, 0.7, -0.07], "W64": [1.34, 0.95, -2.19], "W71": [0.28, -2.79, -0.03], "W67": [2.8, -0.71, 0.06], "W59": [-1.29, 1.62, -2.26], "O252": [1.73, -2.17, 1.32], "Al165": [0.49, -1.65, 2.62], "W54": [1.53, -1.75, -2.16], "W65": [-2.32, -2.16, 0.13], "W78": [2.52, 1.94, 0.07], "O237": [0.29, -0.22, 3.62], "Al150": [-1.05, 0.95, 3.84], "O244": [-1.22, 3.7, 1.29], "O248": [-3.92, 0.56, 1.44], "W72": [-2.69, 3.32, -0.13], "W50": [-3.72, -0.42, -2.15], "W62": [1.11, 3.72, -2.14], "W48": [0.12, -0.08, -4.45], "W51": [-0.87, -3.83, -2.23], "W63": [3.99, 0.27, -2.17], "W60": [-3.98, 2.33, -2.3], "W74": [2.26, 4.63, 0.2], "W55": [-1.56, 4.39, -2.22], "W44": [-2.53, 0.61, -4.47], "W52": [-3.52, -3.13, -2.18], "W47": [-0.13, 2.67, -4.47], "W39": [-2.8, -4.44], "W35": [2.78, -0.75, -4.42], "W61": [3.74, 3.04, -2.22], "W33": [-2.3, -2.11, -4.42], "W46": [2.52, 1.99, -4.41]}}}, "other_minima_without_the_electronic_search": {"r²SCAN": [{"eV_higher": 0.26}]}, "electrons": {"HSE06": {"oxide_edges_nearest_the_defect_in_the_clean_stack_eV": {"valence": -4.03, "conduction": 1.41}, "bader_charges": {"O101": -1.21, "O247": -1.41, "W79": 0.26, "W76": 0.35, "W49": 0.09, "W64": 0.1}, "their_changes_from_the_clean_stack": {"O101": 0.07, "O247": -0.04, "W79": -0.01, "W76": -0.07, "W49": 0.12, "W64": 0.06}, "spin_on_the_near_atoms_muB": 0.0, "shift_of_the_oxide's_bands_eV_by_distance_from_that_interface": {"4 Å": 0.1, "7 Å": 0.2, "10 Å": 0.24, "12 Å": 0.17, "15 Å": 0.07}}, "LAK": {"oxide_edges_nearest_the_defect_in_the_clean_stack_eV": {"valence": -3.38, "conduction": 1.11}, "bader_charges": {"O101": -1.23, "O247": -1.43, "W79": 0.24, "W49": 0.11, "W64": 0.13}, "their_changes_from_the_clean_stack": {"O101": 0.07, "O247": -0.04, "W79": -0.02, "W76": -0.09, "W49": 0.14, "W64": 0.07}, "spin_on_the_near_atoms_muB": 0.0, "shift_of_the_oxide's_bands_eV_by_distance_from_that_interface": {"4 Å": 0.11, "7 Å": 0.2, "10 Å": 0.24, "12 Å": 0.17, "15 Å": 0.07}}, "r²SCAN": {"oxide_edges_nearest_the_defect_in_the_clean_stack_eV": {"valence": -3.26, "conduction": 1.11}, "bader_charges": {"O101": -1.19, "O247": -1.4, "W79": 0.24, "W49": 0.09, "W64": 0.1}, "their_changes_from_the_clean_stack": {"O101": 0.07, "O247": -0.04, "W79": -0.01, "W76": -0.07, "W49": 0.11, "W64": 0.06}, "spin_on_the_near_atoms_muB": 0.0, "shift_of_the_oxide's_bands_eV_by_distance_from_that_interface": {"4 Å": 0.1, "7 Å": 0.2, "10 Å": 0.23, "12 Å": 0.16, "15 Å": 0.07}}, "PBEsol": {"oxide_edges_nearest_the_defect_in_the_clean_stack_eV": {"valence": -2.94, "conduction": 0.68}, "bader_charges": {"O101": -1.13, "O247": -1.34, "W79": 0.24, "W49": 0.07, "W64": 0.08}, "their_changes_from_the_clean_stack": {"O101": 0.08, "O247": -0.04, "W79": -0.01, "W76": -0.06, "W49": 0.1, "W64": 0.04}, "spin_on_the_near_atoms_muB": 0.0, "shift_of_the_oxide's_bands_eV_by_distance_from_that_interface": {"4 Å": 0.08, "7 Å": 0.18, "10 Å": 0.21, "12 Å": 0.15, "15 Å": 0.06}}}, "run_times": ["search of the defect's forms with the learned potential PET-MAD (258 atoms): 344 s on 16 vCPUs (Intel Xeon).", "relaxation with r²SCAN, 5 runs (258 to 259 atoms): 66 to 591 s each on 16 vCPUs (AMD EPYC, AMD EPYC 9755, Intel Xeon 6975P-C).", "single point with r²SCAN, 2 runs (259 atoms): 133 to 381 s each on 32 vCPUs (AMD EPYC).", "relaxations with a learned potential, and not DFT (258 atoms): 15 s on one shared H100.", "relaxation with r²SCAN, 3 runs (258 atoms): 14 to 17 s each on one H100.", "single point with r²SCAN, 2 runs (258 atoms): 14 to 27 s each on one H100.", "single point with HSE06 (259 atoms): 115 s on one H200.", "single point with HSE06 (258 atoms): 2,270 s on 60 vCPUs (AMD EPYC).", "single point with LAK, 2 runs (258 to 259 atoms): 438 to 511 s each on 32 vCPUs (AMD EPYC, Intel Xeon).", "single point with PBEsol, 2 runs (258 to 259 atoms): 203 to 390 s each on 32 vCPUs (AMD EPYC, AMD EPYC 9755)."]}